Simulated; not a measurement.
{"formula": "KIn2TiBr6", "space_group": "P-1", "property": "relaxed structure and formation energy", "method": {"name": "r²SCAN+U+rVV10 (U = 1.4 eV on Ti)", "program": "dft", "known_error": "On oxides and halides with a U in our tests, it missed measured formation enthalpies by 0.03 eV per atom and volumes by 2% on average. Its competing phases and elements may have used any of our builds. Put on one zero, their energies agreed within 0.13 meV per atom in nine of ten, but about one magnetic run in fifty ended in another state."}, "notes": ["A learned potential took the relaxation's first steps, and DFT finished it. No distortion of lower symmetry was looked for, except any that an order of spins or orbitals brings, so the crystal may be unstable against one.", "The hull is built from a list of measured and predicted phases of these elements, in the same method. Most of those were relaxed by a learned potential and then loosely by DFT, which in a few left the potential's cell as it was.", "The energies of the metals with a U, and of O₂, F₂ and Cl₂, each have a shift that is fitted to measured formation enthalpies.", "A label such as Br1 counts that element's sites, in the structure's order.", "The formation energy is relative to bcc K, fcc In, Ti's fitted energy and solid Br₂.", "Our list of phases has no other structure of this formula, so none was compared.", "In our tests on five chlorides and bromides, the gap in r²SCAN with a U was up to 1.5 eV too narrow.", "r²SCAN+U+rVV10 can choose the wrong magnetic order, or give one to a crystal that really has none.", "A U can give moments to a compound with one d electron that really has none, as it does the metal SrVO₃, and VO₂, whose ions really pair.", "With a U, an order of the d orbitals can distort a crystal far more than it really does."], "caution": "Some of these results are doubtful; see the notes after them.", "values": {"formation_energy_eV_per_atom": -1.241, "energy_above_hull_meV_per_atom": 38, "band_gap_eV": 1.34, "gap_is_direct": false, "least_direct_gap_eV": 1.58, "density_g_per_cm3": 3.98, "volume_Å3_per_atom": 33.21, "magnetic_order": "ferromagnetic", "kind_of_order_is_decided_in_this_method": false, "net_moment_μB_per_formula_unit": 1.0, "dimensions_of_bonding": 3, "is_polar": false, "nearest_neighbours_Å": {"Ti–Br": 2.55, "In–Br": 3.12, "K–Br": 3.19}, "neighbours": {"K": "6 Br (2 at 3.19 and 4 at 3.21 Å)", "In": "6 Br at 3.12 to 3.49 Å", "Ti": "6 Br (2 at 2.55 and 4 at 2.61 Å) [TiBr₆ octahedron]", "Br1": "1 Ti at 2.61 Å, 2 In at 3.12 and 3.39 Å and 1 K at 3.21 Å", "Br2": "1 Ti at 2.61 Å, 1 K at 3.19 Å and 2 In at 3.21 and 3.29 Å", "Br3": "1 Ti at 2.55 Å, 1 K at 3.21 Å and 2 In at 3.28 and 3.49 Å"}, "shortest_distances_of_other_pairs_Å": {"In–Ti": 3.91}, "lowest_mixture_of_other_formulas": [{"formula": "KInBr3", "space_group": "P-3", "share_of_atoms": 0.5, "formation_energy_eV_per_atom": -1.383, "structure_is_from": "the Materials Project"}, {"formula": "TiBr2", "space_group": "P-3m1", "share_of_atoms": 0.3, "formation_energy_eV_per_atom": -1.465, "structure_is_from": "the Materials Project"}, {"formula": "InBr", "space_group": "Cmcm", "share_of_atoms": 0.2, "formation_energy_eV_per_atom": -0.741, "structure_is_from": "the Materials Project"}], "energy_above_that_mixture_meV_per_atom": 38}, "structure": {"cell": {"a": 7.326, "b": 7.343, "c": 7.392, "alpha": 68.54, "beta": 68.27, "gamma": 68.97}, "sites": [["K", "1a", 0, 0, 0], ["In", "2i", 0.2616, 0.2809, 0.2569], ["Ti", "1h", 0.5, 0.5, 0.5], ["Br", "2i", 0.1774, 0.6807, 0.3668], ["Br", "2i", 0.3122, 0.6323, 0.8224], ["Br", "2i", 0.3714, 0.181, 0.6804]], "relaxed_in": "r²SCAN+U+rVV10 (U = 1.4 eV on Ti)", "before_relaxation": {"source": "a calculated one from the Alexandria database", "space_group": "R3", "cell": {"a": 7.916, "c": 19.992}, "sites": [["K", "3a", 0, 0, 0], ["In", "3a", 0, 0, 0.2043], ["In", "3a", 0, 0, 0.7129], ["Ti", "3a", 0, 0, 0.5075], ["Br", "9b", 0.0293, 0.7519, 0.5872], ["Br", "9b", 0.0872, 0.372, 0.1026]]}}, "notes_on_the_results": {"notes": ["Another state ties with parallel spins, which are shown by convention.", "The crystal's relaxation moved far from the starting structure.", "The crystal's relaxation began in space group R3 with 10 atoms in the primitive cell, and didn't keep that symmetry.", "Through its 6 Br, In shares a face with 1 Ti, edges with 3 In, and corners with 3 Ti. Through its 6 Br, Ti shares faces with 2 In, and corners with 6 In. That count leaves out K.", "The magnetic order is undecided, since the lowest states are too close to rank with confidence. The spins lie 7.3 Å or more apart and hardly couple, so they would be paramagnetic at all but the lowest temperatures.", "The gap depends on the order: in r²SCAN+U+rVV10 and on the same k-points, another state, with opposed spins and no net moment, has a gap that is 0.30 eV wider.", "Occupations of the d shells' natural orbitals, out of 1 for each spin, with U = 1.4 eV on Ti: Ti, majority 0.99, 0.30, 0.23, 0.11 × 2 and minority 0.25, 0.22, 0.09 × 2, 0.06.", "The electrons with a U may settle in several states, and this is the lowest that a search found in this cell. The orbitals with a U have less symmetry than the starting structure, and the atoms were free to follow.", "The band gap is indirect, from the zone-boundary point k = (0.5, 0.5, 0.5) to Γ. Both edges of the gap belong to the majority spin. The least direct gap within one spin lies at the zone-boundary point k = (0.5, 0.5, 0.5). Here k is in the reciprocal axes of the conventional cell."]}, "run_times": {"relaxation_and_ground_state": ["The learned potential PET-MAD, first guess at the structure, which DFT may not use (10 atoms): 13 s on 4 vCPUs (AMD EPYC).", "r²SCAN+U+rVV10 single point (10 atoms, 3×3×3 k-mesh, spin-polarised): 1.7 min on 4 vCPUs (Intel Xeon).", "r²SCAN+U+rVV10 search for the lowest filling of the orbitals, 3 runs (10 atoms, spin-polarised, light settings): from 4.6 min (8 k-points) to 7.9 min (2×2×2 k-mesh) on 4 vCPUs (Intel Xeon), summing to 19 min.", "r²SCAN+U+rVV10 single point, 9 runs (10 atoms): from 29 s (3×3×3 k-mesh, light settings) to 92 s (4×4×4 k-mesh, spin-polarised, light settings) on 4 vCPUs (Intel Xeon), summing to 8.6 min.", "r²SCAN+U+rVV10 single point, 16 runs (spin-polarised): from 18 s (20 atoms, 12 k-points, light settings) to 35 s (20 atoms, 18 k-points, light settings) on 16 vCPUs, summing to 6.9 min.", "r²SCAN+U+rVV10 relaxation, 6 runs (spin-polarised): from 23 s (10 atoms, 36 k-points, 4 steps) to 3.8 min (10 atoms, 36 k-points, 17 steps) on 16 vCPUs, summing to 9.6 min.", "r²SCAN+U+rVV10 single point with band energies, 3 runs (10 atoms, 144 k-points, spin-polarised): from 23 s (bands at 15 k-points) to 61 s (bands at 144 k-points) on 16 vCPUs (Intel Xeon), summing to 2.1 min.", "Together these used 6.9 vCPU-hours."]}}